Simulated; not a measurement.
{"formula": "Fe6B2P", "space_group": "Immm", "property": "magnetic ground state among collinear orders", "method": {"name": "r²SCAN", "program": "dft", "known_error": "On metals of V to Ni other than oxides and halides in our tests, it told rightly whether a magnet has a net moment or is an antiferromagnet in 82 of 96, made strong magnets' net moments 14% too large on average, and gave moments to 13 of 22 that have no magnetic order. Its competing phases and elements may have used any of our builds. Put on one zero, their energies agreed within 0.13 meV per atom in nine of ten, but about one magnetic run in fifty ended in another state."}, "notes": ["The moments are spins alone, and a site's is that within a sphere whose radius is about 0.4 of its atom's shortest bond.", "A label such as Fe1 counts that element's sites, in the structure's order.", "Moments that are too large can reverse the polarisation's sign, as they do in iron.", "r²SCAN puts the magnetic metals Cr, Fe and Co too low in energy beside many of their compounds, so one that has been made can seem unstable, most of all where that element is among its competing phases.", "In our tests r²SCAN made most magnetic metals' net moments too large, a few by over half. A weak moment can be several times too large, and even a large one may not be real."], "caution": "Some of these results are doubtful; see the notes after them.", "values": {"magnetic_order": "ferromagnetic", "kind_of_order_is_decided_in_this_method": true, "net_moment_μB_per_formula_unit": 13.51, "magnetisation_T": 1.77, "site_moments_μB": {"Fe1": 2.52, "Fe2": 2.25, "Fe3": 2.24, "B1": -0.14, "B2": -0.13, "P2": -0.12}, "spin_polarisation_at_fermi_level_percent": -33, "list_of_orders": [{"order": "parallel spins", "energy_meV_per_magnetic_atom": 0}, {"order": "spins opposed in none of the Fe1–Fe2 pairs at 2.47 Å, half of the Fe1–Fe3 pairs at 2.53 Å, none of the Fe1–Fe2 pairs at 2.53 Å and half of the Fe2–Fe3 pairs at 2.86 Å", "energy_meV_per_magnetic_atom": 97}, {"order": "spins opposed in half of the Fe1–Fe2 pairs at 2.47 Å, none of the Fe1–Fe3 pairs at 2.53 Å, half of the Fe1–Fe2 pairs at 2.53 Å and half of the Fe2–Fe3 pairs at 2.86 Å", "energy_meV_per_magnetic_atom": 103}, {"order": "spins opposed in all of the Fe1–Fe2 pairs at 2.47 Å, none of the Fe1–Fe3 pairs at 2.53 Å, none of the Fe1–Fe2 pairs at 2.53 Å and all of the Fe2–Fe3 pairs at 2.86 Å", "energy_meV_per_magnetic_atom": 121}]}, "structure": {"cell": {"a": 6.619, "b": 6.907, "c": 7.773}, "sites": [["Fe", "8l", 0, 0.2908, 0.2449], ["Fe", "8m", 0.2007, 0, 0.1748], ["Fe", "8n", 0.2868, 0.3081, 0], ["B", "4g", 0, 0.1364, 0], ["B", "4i", 0, 0, 0.3821], ["P", "2b", 0, 0.5, 0.5], ["P", "2d", 0.5, 0, 0.5]], "relaxed_in": "r²SCAN", "starting_structure": "a calculated one from the Alexandria database"}, "ground_state": {"method": "r²SCAN", "program": "dft", "energy_above_hull_meV_per_atom": 104}, "notes_on_the_results": {"notes": ["By their coarse meshes of k-points, the list's energies can be several meV off.", "The polarisation is averaged over about 0.1 eV, and is negative since it favours the minority spin.", "This is the lowest state found from 27 collinear starts. The list's distances and energies, per Fe, are from rougher runs with fewer k-points, on the structure relaxed from parallel spins. With the two compared states relaxed and with the full k-points, the best other state (spins opposed in all of the Fe1–Fe2 pairs at 2.47 Å, none of Fe1–Fe3 at 2.53 Å, none of Fe1–Fe2 at 2.53 Å and all of Fe2–Fe3 at 2.86 Å) lies 78 meV per Fe higher. The list leaves out further states, from +120 up.", "The best other state, which lay at +121 meV per Fe in the rougher runs, has relaxed into a structure that differs from the ground state's by a strain of up to 3.7% and shifts of up to 0.08 Å. A start with parallel spins that is relaxed from there reaches no clearly lower form."]}}